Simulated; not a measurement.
{"formula": "NaRa4B3N6", "space_group": "Im-3m", "property": "spin–orbit splittings at the band edges", "method": {"name": "r²SCAN with spin–orbit coupling", "program": "dft", "known_error": "In our tests on 11 semiconductors with no atom heavier than tellurium, r²SCAN's split-off energies were typically 5% under the measured ones (in Carrier and Wei, arXiv:cond-mat/0403409), while its gaps are usually too narrow, and its spin splittings have had only one test against measurement (Sakano et al., arXiv:1205.3005)."}, "notes": ["The bands, and so the gap, were made self-consistent with spin–orbit coupling, with no atom moved.", "The crystal has an inversion, which with time reversal keeps every level twofold, so no band's spins are split.", "The remaining notes are on the crystal's structure and ground state.", "Nearly all the compounds of Ra from which the hull is built are copies of like elements' compounds, so a missing competing phase is likelier than usual.", "The gap in r²SCAN is typically 20 to 30% too narrow, by our tests.", "With spin–orbit coupling a gap in r²SCAN is usually too narrow, so it needn't be nearer the real one than the gap without."], "values": {"r²SCAN_gap_without_the_coupling_eV": 1.93, "r²SCAN_gap_with_the_coupling_eV": 1.73, "valence_top_at": "H", "conduction_bottom_at": "Γ", "valence_spin_splitting_meV": 0, "valence_spin_splitting_coefficient_α_eV_Å": 0, "conduction_spin_splitting_meV": 0, "conduction_spin_splitting_coefficient_α_eV_Å": 0}, "structure": {"cell": {"a": 8.112}, "sites": [["Na", "2a", 0, 0, 0], ["Ra", "8c", 0.25, 0.25, 0.25], ["B", "6b", 0, 0.5, 0.5], ["N", "12e", 0.3335, 0, 0]], "relaxed_in": "r²SCAN", "starting_structure": "a calculated one, made by putting other elements into a structure from the Materials Project or the Crystallography Open Database, with its cell estimated from like compounds, by learned potentials and a fit to DFT's volumes"}, "ground_state": {"method": "r²SCAN", "program": "dft", "energy_above_hull_meV_per_atom": 0, "magnetic_order": "none"}, "notes_on_the_results": {"notes": ["Without the coupling, the valence edge at H is a threefold level. With it, the second pair of levels there lies under 1 meV lower than the first, and the third 363 meV lower. The closest fit to one threefold level has a split-off energy of 363 meV. That doesn't count as a value, since without the coupling another level lies only 212 meV beyond it, and may be among those pairs.", "Without the coupling, the conduction edge isn't a threefold level that lies clear of the other bands, so it gets no split-off energy."]}, "run_times": {"this_property": ["r²SCAN+SOC single point with band energies (14 atoms, 32 k-points, with a search for the band edges over many further k-points): 62 s on 16 vCPUs (AMD EPYC)."]}}